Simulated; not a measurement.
{"reaction": "SiH2(OH2) → SiH2 + H2O", "what": "Loss of OH2 from aquadihydridosilicon as a neutral molecule, in the gas", "ligands": {"OH2": "aqua"}, "about": "Each species is calculated as one uncharged molecule in vacuum, in its lowest form found, whatever its form in a real solid, liquid or vapour. Molecules are chosen to fill series, and some have never been made.", "series": ["Loss of OH2 from MH2(OH2) as a neutral molecule, in the gas", "Loss of L from SiH2L as a neutral molecule, in the gas"], "method": {"program": "The DFT code, in Gaussian basis sets, with all electrons and scalar relativity (X2C).", "structures": "Shapes, conformers and spins were searched with the learned potential OrbMol-v2. The lowest few of each spin were then relaxed in PBE0-D3(BJ), which also gave the harmonic vibrations. That used x2c-TZVPPall on C and H, and the energies' basis on other atoms.", "energies": "Single points on those structures, each with a search for lower electronic states, in x2c-TZVPPall (quadruple zeta from K on) with added diffuse functions, and with no counterpoise correction. Open shells are unrestricted, and so is a singlet where that lowers it. Each species has the spin that is lowest in ωB97M-V, which is the main method. ωB97M(2) is a double hybrid.", "CCSD(T)": "On restricted Hartree–Fock orbitals, in x2c-TZVPPall, plus MP2's change on going to x2c-QZVPPall with added diffuse functions. Hf to Hg instead have cc-pwCVTZ-PP and cc-pwCVQZ-PP, with core potentials. The valence is correlated, with any shells just under it, and the rest is frozen. It isn't extrapolated to a complete basis.", "thermal_terms": "An ideal gas at 1 bar, of rigid rotors with PBE0-D3(BJ)'s unscaled harmonic vibrations. The entropy of modes under about 100 cm⁻¹ is damped by Grimme's formula. Only one conformer counts, so entropies and free energies of floppy molecules are rough. All the methods share these terms, and the spin–orbit shift.", "charges_and_bond_orders": "Intrinsic charges and spin populations come from the DFT code's own form of intrinsic atomic orbitals, and bond orders are Wiberg–Mayer indices in similar orbitals.", "spin_orbit_coupling": "Only degenerate radicals' first-order lowering is counted, from their PBE0 orbitals, or for a free atom from the DFT code's built-in PBE atom."}, "check_against_measurements": "This reaction counts as unchecked, as the check had too few cases like it. On 25 measured binding enthalpies of neutral ligands (mostly CO on transition metals, and amines and ethers on group 13), ωB97M-V is off by a mean of 13 kJ/mol (12%), and misses the marks that were set beforehand.", "check_of_the_search": "Of 139 random reactions that were searched again, with 2.5 times the effort and other random starts, 0 of 263 species and 2 of 32 saddles came out over 4 kJ/mol lower. The largest fall in a barrier was 41 kJ/mol (13%). The reaction enthalpies moved by a mean of 0.1 kJ/mol (0.04%). That leaves out 1 whose repeat hadn't ended.", "products_less_reactants": {"enthalpy_at_298_K_kJ_per_mol": {"ωB97M-V": 62.0, "PBE0-D3(BJ)": 68.3, "r²SCAN-D4": 69.7, "ωB97M(2)": 60.2, "CCSD(T)": 54.5}, "agreement": "The 5 values agree on its sign. They span 15 kJ/mol, or 25% of ωB97M-V's.", "its_parts_kJ_per_mol": {"ωB97M-V electronic energy": 73.5, "spin–orbit shift": 0.0, "PBE0-D3(BJ) zero-point energy": -17.0, "heating to 298 K": 5.6}, "PBE0-D3(BJ)_entropy_at_298_K_J_per_mol_K": 120, "ωB97M-V_Gibbs_energy_at_1_bar_kJ_per_mol": {"298 K": 26, "500 K": 2, "700 K": -21}, "D3(BJ)_dispersion's_part_of_PBE0's_value_kJ_per_mol": 3.8}, "the_broken_bond_in_PBE0-D3(BJ)": {"ligand": "OH2", "distances_Å": {"Si–O": 2.063}, "bond_order": 0.4, "relaxed_force_constant_N_per_m": 67, "ligand's_intrinsic_charge_e": 0.21, "ligand's_Bader_charge_e": 0.02, "electronic_energy_to_part_the_unrelaxed_fragments_kJ_per_mol": 80, "their_relaxation_afterwards_kJ_per_mol": {"the rest": 0, "the ligand": -1}}, "ceilings_on_the_rate": {"method": "A rough ceiling, as no path was searched: the equilibrium constant, times the rate at which the two products would rejoin if every collision of hard spheres 5 Å across did so, and at most kT/h. A barrier to rejoining, a change of spin or the need to line up makes the real rate lower, perhaps by powers of ten. It's the forward rate alone, in the high-pressure limit, so a small molecule at a reactor's pressure can be far slower, and a surface far faster. The rates aren't checked against measurements, and an error of 10 kJ/mol changes one 8-fold at 300 °C. The methods share their entropies, whose error can be tenfold too, and isn't in the spread.", "200 °C": {"log10_of_the_rate_per_s": {"ωB97M-V": 9.5, "PBE0-D3(BJ)": 8.8, "r²SCAN-D4": 8.6, "ωB97M(2)": 9.7, "CCSD(T)": 10.3}, "spread_across_methods_in_powers_of_ten": 1.7, "in_ωB97M-V": {"set_by": "the products' parting", "ΔH_kJ_per_mol": 61, "log10_of_the_prefactor_of_exp(−ΔH/RT)_per_s": 16.3}}, "300 °C": {"log10_of_the_rate_per_s": {"ωB97M-V": 10.6, "PBE0-D3(BJ)": 10.1, "r²SCAN-D4": 9.9, "ωB97M(2)": 10.8, "CCSD(T)": 11.3}, "spread_across_methods_in_powers_of_ten": 1.4, "in_ωB97M-V": {"set_by": "the products' parting", "ΔH_kJ_per_mol": 61, "log10_of_the_prefactor_of_exp(−ΔH/RT)_per_s": 16.1}}, "400 °C": {"log10_of_the_rate_per_s": {"ωB97M-V": 11.4, "PBE0-D3(BJ)": 10.9, "r²SCAN-D4": 10.8, "ωB97M(2)": 11.5, "CCSD(T)": 12.0}, "spread_across_methods_in_powers_of_ten": 1.2, "in_ωB97M-V": {"set_by": "the products' parting", "ΔH_kJ_per_mol": 59, "log10_of_the_prefactor_of_exp(−ΔH/RT)_per_s": 16.0}}}, "species": [{"species": "SiH2(OH2)", "name": "aquadihydridosilicon", "formula": "H4OSi", "spin": "singlet", "starts_relaxed": {"by the learned potential": 40, "by DFT, until clearly higher": 3}, "in_PBE0-D3(BJ)": {"bonds_to_the_centre": [{"ligand": "H", "count": 2, "distances_Å": {"Si–H": 1.522}, "bond_order": 0.97, "relaxed_force_constant_N_per_m": 235, "ligand's_intrinsic_charge_e": -0.14}, {"ligand": "OH2", "count": 1, "distances_Å": {"Si–O": 2.063}, "bond_order": 0.4, "relaxed_force_constant_N_per_m": 67, "ligand's_intrinsic_charge_e": 0.21}], "angles_degrees": {"H–Si–H": [93], "H–Si–O": [87, 88]}, "centre's_charge_e": {"intrinsic": 0.08, "Bader": 1.38}, "dipole_moment_D": 4.26, "highest_filled_level_eV": -5.73, "orbital_gap_eV": 4.31, "zero_point_energy_kJ_per_mol": 104.1, "entropy_at_298_K_J_per_mol_K": 276, "strongest_harmonic_infrared_bands_[cm⁻¹,km/mol]": [[447, 122], [1621, 96], [1985, 328], [2034, 277], [3927, 156]], "atoms_Å": "Si 0.000 0.000 0.000; H 1.253 0.747 0.435; H -0.435 1.134 -0.933; O 1.121 -0.756 -1.558; H 0.607 -1.398 -2.056; H 1.376 -0.056 -2.165"}}, {"species": "SiH2", "name": "silylene", "formula": "H2Si", "spin": "singlet", "spins_tried": ["singlet", "triplet"], "starts_relaxed": {"by the learned potential": 14, "by DFT, until clearly higher": 6}, "in_PBE0-D3(BJ)": {"bonds_to_the_centre": [{"ligand": "H", "count": 2, "distances_Å": {"Si–H": 1.525}, "bond_order": 0.98, "relaxed_force_constant_N_per_m": 239, "ligand's_intrinsic_charge_e": -0.12}], "angles_degrees": {"H–Si–H": [91]}, "centre's_charge_e": {"intrinsic": 0.23, "Bader": 1.36}, "dipole_moment_D": 0.16, "highest_filled_level_eV": -6.89, "orbital_gap_eV": 3.77, "zero_point_energy_kJ_per_mol": 30.5, "entropy_at_298_K_J_per_mol_K": 208, "strongest_harmonic_infrared_bands_[cm⁻¹,km/mol]": [[1009, 74], [2042, 479]], "atoms_Å": "Si 0.000 0.000 0.000; H -1.239 -0.856 0.246; H 0.580 -1.053 -0.939"}}, {"species": "H2O", "name": "water", "formula": "H2O", "smiles": "O", "spin": "singlet"}], "run_times": ["search over shapes, conformers and spins, with the learned potential OrbMol-v2, 3 runs (3 to 6 atoms): 11 to 30 s each on 4 vCPUs (AMD EPYC).", "PBE0-D3(BJ) relaxations and vibrations, in the DFT code, 3 runs (3 to 6 atoms): 7 to 34 s each on 4 vCPUs (AMD EPYC, Intel Xeon).", "single points in four functionals, with PBE0's charges and bond orders, in the DFT code, 3 runs (3 to 6 atoms): 11 to 47 s each on 4 vCPUs (AMD EPYC).", "CCSD(T) in a triple-zeta basis, and MP2 in a quadruple-zeta one, in the DFT code, 3 runs (3 to 6 atoms): 3 to 9 s each on 4 vCPUs (AMD EPYC, Intel Xeon).", "PBE0-D3(BJ) single points of the two unrelaxed fragments, in the DFT code (3 atoms): 8 s on 4 vCPUs (Intel Xeon)."]}